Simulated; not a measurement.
{"formula": "Ni5GeSb", "space_group": "P4/mmm", "property": "electric field gradients and quadrupole couplings", "method": {"name": "r²SCAN", "program": "our DFT code", "known_error": "In our tests on 74 crystals, 83 quadrupole couplings of various elements lay typically 10% from the measured ones, and within 25% four times in five, though small ones can be far off."}, "notes": ["The gradients are for atoms at rest. Vzz is the tensor's principal value of largest size. A coupling is the size of eQVzz/h, for the isotope's tabulated quadrupole moment Q (Stone, IAEA, INDC(NDS)-0833, 2021). A site's number counts its element's sites in the structure's order.", "Spin–orbit coupling is left out, which can move the gradients at and beside Sb. In our tests it moved some heavy elements' by next to nothing, and Bi's in Bi₂Se₃ by over half."], "caution": "Some of these results are doubtful; see the notes after them.", "values": {"sites": {"Ni1": {"Vzz_1e21_V_per_m2": -3.19, "asymmetry": 0.0, "isotope": "61Ni", "quadrupole_coupling_size_MHz": 12.5, "highest_NQR_line_MHz": 6.24}, "Ni2": {"Vzz_1e21_V_per_m2": 2.74, "asymmetry": 0.22, "isotope": "61Ni", "quadrupole_coupling_size_MHz": 10.7, "highest_NQR_line_MHz": 5.42}, "Ge": {"Vzz_1e21_V_per_m2": -2.44, "asymmetry": 0.0, "isotope": "73Ge", "quadrupole_coupling_size_MHz": 11.6, "highest_NQR_line_MHz": 1.93}, "Sb": {"Vzz_1e21_V_per_m2": -6.91, "asymmetry": 0.0, "Vzz_axis": "along c", "isotope": "121Sb", "quadrupole_coupling_size_MHz": 90.8, "highest_NQR_line_MHz": 27.2}}}, "structure": {"cell": {"a": 3.612, "c": 6.943}, "sites": [["Ni", "1a", 0, 0, 0], ["Ni", "4i", 0, 0.5, 0.2419], ["Ge", "1c", 0.5, 0.5, 0], ["Sb", "1b", 0, 0, 0.5]], "relaxed_in": "r²SCAN", "starting_structure": "a guess, made by putting other elements into a known structure and scaling its cell"}, "ground_state": {"method": "r²SCAN", "program": "our DFT code", "energy_above_hull_meV_per_atom": 59, "magnetic_order": "none"}, "notes_on_the_results": {"notes": ["By Löwdin's projections, Sb's p orbital along the axis of Vzz holds 1.27 electrons, and the two across it 1.21 each on average. These counts move charge from anions to cations, so they compare only between sites with like neighbours, and to about 0.03 electron. In our tests an imbalance of under 0.2 electron followed the gradient poorly.", "The gradient at Ni1 and Ni2 is less sure than the known error says. In our repeats of gradients over 0.3 × 10²¹ V/m² that passed our other checks, our DFT code's and VASP's sizes differed by over a quarter at 17 of 48 sites of Ni and 12 of 44 of Ir, against 4% of all others.", "At Ni1, Ni2 and Ge, a coarser mesh of k-points may change the gradient by up to a quarter, or by 0.04 × 10²¹ V/m² where it is small."]}, "run_times": {"this_property": ["Our DFT code, r²SCAN single point with electric field gradients (7 atoms, 4,096 k-points): 22 s on 16 vCPUs (AMD EPYC).", "Our DFT code, r²SCAN single point with electric field gradients (7 atoms, 1,944 k-points): 20 s on 4 vCPUs (AMD EPYC).", "Our DFT code, r²SCAN single point (7 atoms, 968 k-points): 19 s on 4 vCPUs (AMD EPYC).", "Together these used 8.5 vCPU-minutes."]}}